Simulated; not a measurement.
{"formula": "Ca3WO6", "space_group": "C2/m", "property": "phonon spectrum", "method": {"name": "harmonic phonons by finite displacements in r²SCAN", "program": "Our DFT code for the forces and phonopy 4.13 for the interpolation, with our own scripts for the force constants and sums", "known_error": "In our tests of r²SCAN, 11 of 136 crystals with a measured structure had an imaginary mode, and in 7 crystals whose lowest mode was at 20i to 73i cm⁻¹, VASP's lay within 9 cm⁻¹ of it."}, "notes": ["The force constants are from frozen waves at 6 distinct wavevectors, on a superlattice that is at least 11 Å across.", "The LO–TO splitting is from Born charges and ε∞ found by perturbation theory in our DFT code with r²SCAN.", "The zone's boundary is listed only where a wave doubles the cell.", "The dispersion's lines are in the reciprocal axes of the conventional cell, and run from Γ up to the wave that doubles the primitive cell. A point with * is interpolated, which is least sure for the lowest branches, and can make a real mode imaginary. At ζ = 0 the longitudinal modes have their shift for that direction.", "A negative frequency is an imaginary one.", "Wavevectors q are in the reciprocal axes of the conventional cell.", "The values leave out spin–orbit coupling.", "The remaining notes are on the crystal's structure and ground state.", "In a wide-gap oxide of Ti, V, Nb, Ta, Mo or W, the gap in r²SCAN is typically 0 to 15% below the measured edge of absorption, by our tests."], "caution": "Some of these results are doubtful; see the notes after them.", "structure": {"cell": {"a": 9.716, "b": 5.713, "c": 5.663, "beta": 123.69}, "sites": [["Ca", "2a", 0, 0, 0], ["Ca", "4i", 0.2467, 0, 0.7169], ["W", "2d", 0, 0.5, 0.5], ["O", "4i", 0.2813, 0, 0.1568], ["O", "8j", 0.0703, 0.2652, 0.3455]], "relaxed_in": "r²SCAN", "starting_structure": "a calculated one from the Alexandria database"}, "values": {"has_imaginary_modes": true, "most_imaginary_frequency_cm-1": -125, "most_imaginary_at": "q = (1, 0, 0)", "highest_frequency_cm-1": 830, "optical_frequencies_at_gamma_cm-1": [14, 105, 153, 192, 205, 205, 217, 230, 234, 238, 244, 263, 289, 309, 318, 334, 344, 355, 440, 443, 472, 536, 566, 596, 607, 613, 825], "frequencies_at_zone_boundary_cm-1": {"q = (1, 0, 0)": [-125, 74, 76, 109, 114, 147, 149, 156, 195, 212, 214, 215, 217, 260, 286, 306, 325, 355, 387, 389, 392, 440, 472, 493, 574, 582, 606, 649, 677, 827], "q = (1, 0, 1/2)": [-73, 64, 100, 106, 112, 119, 123, 165, 207, 210, 221, 223, 261, 280, 302, 304, 325, 331, 336, 365, 416, 450, 464, 487, 553, 580, 607, 607, 740, 828], "q = (0, 0, 1/2)": [-23, 13, 90, 122, 124, 127, 158, 166, 177, 202, 211, 245, 250, 265, 287, 299, 308, 323, 337, 355, 428, 430, 456, 498, 562, 588, 614, 621, 724, 827], "q = (1/2, 1/2, 0)": [52, 58, 87, 116, 118, 166, 178, 194, 199, 211, 231, 235, 245, 282, 291, 308, 316, 321, 354, 375, 414, 421, 458, 476, 550, 589, 590, 637, 735, 824], "q = (1/2, 1/2, 1/2)": [70, 77, 109, 124, 141, 146, 149, 164, 171, 208, 213, 238, 247, 255, 271, 302, 324, 327, 382, 406, 408, 430, 450, 475, 562, 585, 607, 618, 713, 822]}, "dispersion_cm-1": {"(ζ, 0, 0)": {"ζ = 0": [0, 0, 0, 14, 105, 153, 196, 205, 217, 230, 231, 238, 244, 249, 289, 292, 309, 318, 334, 352, 440, 443, 447, 472, 566, 596, 597, 613, 725, 825], "ζ = 1/2*": [-104, 56, 78, 104, 107, 159, 166, 183, 192, 213, 221, 226, 229, 261, 289, 299, 331, 332, 338, 366, 428, 445, 467, 477, 573, 582, 610, 613, 712, 828], "ζ = 1": [-125, 74, 76, 109, 114, 147, 149, 156, 195, 212, 214, 215, 217, 260, 286, 306, 325, 355, 387, 389, 392, 440, 472, 493, 574, 582, 606, 649, 677, 827]}, "(0, ζ, 0)": {"ζ = 0": [0, 0, 0, 103, 105, 153, 192, 205, 205, 219, 230, 234, 238, 258, 263, 309, 318, 334, 344, 355, 400, 440, 443, 472, 536, 596, 607, 613, 752, 825], "ζ = 1/2*": [50, 88, 94, 120, 129, 139, 164, 169, 212, 216, 230, 247, 248, 291, 296, 298, 315, 343, 348, 365, 386, 445, 457, 472, 554, 586, 590, 642, 733, 822], "ζ = 1": [-125, 74, 76, 109, 114, 147, 149, 156, 195, 212, 214, 215, 217, 260, 286, 306, 325, 355, 387, 389, 392, 440, 472, 493, 574, 582, 606, 649, 677, 827]}, "(0, 0, ζ)": {"ζ = 0": [0, 0, 0, 14, 105, 153, 193, 205, 212, 217, 230, 238, 240, 244, 268, 289, 309, 318, 334, 355, 440, 443, 453, 472, 566, 586, 596, 613, 748, 825], "ζ = 1/4*": [-59, 51, 80, 102, 105, 152, 159, 184, 191, 205, 215, 232, 243, 262, 288, 299, 301, 316, 343, 354, 435, 436, 454, 487, 563, 585, 608, 614, 737, 828], "ζ = 7/24*": [-61, 60, 83, 103, 116, 153, 154, 171, 186, 203, 213, 236, 245, 263, 291, 298, 300, 321, 340, 354, 433, 435, 454, 490, 563, 586, 611, 614, 734, 828], "ζ = 1/2": [-23, 13, 90, 122, 124, 127, 158, 166, 177, 202, 211, 245, 250, 265, 287, 299, 308, 323, 337, 355, 428, 430, 456, 498, 562, 588, 614, 621, 724, 827]}}, "density_of_states": {"bin_width_cm-1": 50, "percent_of_modes": [1, 8, 9, 10, 12, 9, 10, 6, 6, 7, 0, 8, 5, 0, 3, 0, 3], "percent_imaginary": 1.5}, "mean_frequency_cm-1": null, "zero_point_energy_meV_per_atom": null, "vibrational_entropy_J_per_K_mol_atoms": null, "isochoric_heat_capacity_J_per_K_mol_atoms": null}, "measured": ["Measured on Ca3WO6 (P21/c): highest zone-centre phonon 811 cm⁻¹ (powder, Raman).", "Measured on Ca3WO6 (P21/c): highest zone-centre phonon 810 cm⁻¹ (polycrystal, Raman)."], "ground_state": {"method": "r²SCAN", "program": "our DFT code", "energy_above_hull_meV_per_atom": 44, "magnetic_order": "none"}, "notes_on_the_results": {"notes": ["There are imaginary modes at 3 of the 6 wavevectors that were calculated. The lowest calculated mode is 125i cm⁻¹ at the zone-boundary point q = (1, 0, 0). It has 60% of its kinetic energy on O and 40% on Ca. O moves furthest. So the crystal would distort at 0 K, unless zero-point motion prevents it. Heat can make such a structure stable, which harmonic phonons can't show.", "The optical frequencies at Γ are without the shift of the longitudinal modes, which takes none above the highest.", "The sums over the modes don't count as values, since they need every mode to be real. With every imaginary mode, which is 1.5% of all, taken as a real one of the same size, the sums over the zone give a mean frequency of 332 cm⁻¹, a zero-point energy of 61.8 meV per atom, and at 298 K an entropy of 21.5 and a heat capacity of 19.7 J/(K·mol of atoms). The lowest gap in the spectrum runs from 498 to 536 cm⁻¹.", "The remaining notes are on the crystal's structure and ground state.", "The crystal lies 44 meV per atom above another structure of this formula, one from the Materials Project in space group R-3.", "Another structure of this formula, a measured one (COD 1563081) in space group P2_1/c, lies 35 meV per atom below the crystal."]}, "run_times": {"this_property": ["Our DFT code, r²SCAN single point, 87 runs: from 8 s (10 atoms, 4×4×4 k-mesh) to 23 s (20 atoms, 32 k-points) on 4 vCPUs (AMD EPYC), summing to 24 min.", "Our DFT code, r²SCAN DFPT permittivity and Born charges with their ground state (10 atoms, 4×4×4 k-mesh, further k-points of its own for the field's response): 13 s on 16 vCPUs (AMD EPYC).", "phonopy, phonon spectrum and thermal properties from given force constants (10 atoms): 4 s on 4 vCPUs (AMD EPYC).", "phonopy, phonon density of states from given force constants (10 atoms): 3 s on 4 vCPUs (AMD EPYC).", "phonopy, phonon dispersion from given force constants (10 atoms): 2 s on 4 vCPUs (AMD EPYC).", "Together these used 1.7 vCPU-hours."]}}